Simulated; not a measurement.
{"formula": "Ag2VI3O11", "space_group": "Pbca", "property": "relaxed structure and ground state", "method": {"name": "BLYP", "program": "dft", "in_general": "The crystal is relaxed with density functional theory in a plane-wave PAW code, using BLYP, a GGA functional, with spin. DFT starts from a learned potential's guess (PET-MAD or PET-OMat) where that lies near the starting structure, and from the starting structure too where the guess goes far. A few collinear magnetic orders are tried wherever a moment survives, and the relaxation keeps the starting symmetry unless such an order lowers it. All this is at 0 K, for perfectly ordered crystals, without zero-point energy, spin–orbit coupling, a Hubbard U or long-range dispersion forces."}, "values": {"volume_Å3_per_atom": 16.87, "density_g_per_cm3": 4.77, "formation_energy_eV_per_atom": -0.648, "band_gap_eV": 1.1, "least_direct_gap_eV": 1.13, "magnetic_order": "none"}, "structure": {"cell": {"a": 7.351, "b": 36.838, "c": 8.475}, "sites": [["Ag", "8c", 0.0456, 0.0826, 0.2254], ["Ag", "8c", 0.0585, 0.2394, 0.7806], ["V", "8c", 0.0532, 0.5819, 0.7782], ["I", "8c", 0.1684, 0.6858, 0.0414], ["I", "8c", 0.183, 0.6463, 0.5246], ["I", "8c", 0.2453, 0.0111, 0.0098], ["O", "8c", 0.0095, 0.1161, 0.8836], ["O", "8c", 0.031, 0.6825, 0.463], ["O", "8c", 0.0561, 0.5336, 0.9049], ["O", "8c", 0.044, 0.0356, 0.9365], ["O", "8c", 0.0845, 0.187, 0.4335], ["O", "8c", 0.0746, 0.6089, 0.9289], ["O", "8c", 0.1843, 0.6964, 0.8273], ["O", "8c", 0.1992, 0.6195, 0.3379], ["O", "8c", 0.2391, 0.5341, 0.2045], ["O", "8c", 0.2072, 0.7314, 0.1254], ["O", "8c", 0.2287, 0.0748, 0.7102]], "relaxed_in": "BLYP", "starting_structure": "a measured one from the Crystallography Open Database", "before_relaxation": {"space_group": "Pbca", "cell": {"a": 7.172, "b": 35.245, "c": 7.776}, "sites": [["Ag", "8c", 0.0529, 0.0834, 0.2249], ["Ag", "8c", 0.0536, 0.2385, 0.7829], ["V", "8c", 0.0485, 0.5805, 0.7778], ["I", "8c", 0.1777, 0.6847, 0.0531], ["I", "8c", 0.1871, 0.6484, 0.5332], ["I", "8c", 0.2482, 0.0076, 0.0165], ["O", "8c", 0.0179, 0.1196, 0.8801], ["O", "8c", 0.0458, 0.6867, 0.4612], ["O", "8c", 0.0545, 0.5301, 0.9022], ["O", "8c", 0.0561, 0.0369, 0.9447], ["O", "8c", 0.0747, 0.1869, 0.4173], ["O", "8c", 0.0835, 0.6055, 0.947], ["O", "8c", 0.1813, 0.6896, 0.8229], ["O", "8c", 0.202, 0.6213, 0.3351], ["O", "8c", 0.2211, 0.5312, 0.2225], ["O", "8c", 0.2207, 0.7336, 0.1053], ["O", "8c", 0.2348, 0.0738, 0.6925]]}}, "measured": ["The calculation began from the structure of COD 7024504 (Sun et al., Dalton transactions (Cambridge, England : 2003), 2010, doi:10.1039/b917907k)."], "notes_on_the_results": {"notes": ["Relaxed Ag₂VO₂(IO₃)₃: space group Pbca, 136 atoms in the primitive cell, 16.87 Å³ per atom, 4.77 g/cm³", "Neighbours: Ag1 has 5 O (3 at 2.32 to 2.51 and 2 at 2.81 to 3.00 Å) [2 more O at 3.16 to 3.21 Å]. Ag2 has 4 O at 2.37 to 2.55 Å [AgO₄, with angles of 80, 101, 125 and 149°; 2 more O at 3.01 to 3.09 Å]. V has 6 O (5 at 1.62 to 2.09 and 1 at 2.59 Å) [VO₆ octahedron, uneven bonds, angles 71 to 105°]. I1 and I3 have 3 O at 1.84 to 1.90 Å [IO₃ trigonal pyramid]. I2 has 4 O (3 at 1.82 to 1.96 and 1 at 2.40 Å) [IO₃ trigonal pyramid]. O1 and O3 have 1 V at 1.92 to 2.08 Å and 1 I at 1.90 to 1.96 Å (V–O–I 119 to 129°). O2 has 1 I at 1.82 Å. O4 has 1 I at 1.84 Å, 1 V at 2.59 Å (I–O–V 141°) and 1 Ag at 3.00 Å. O5 has 2 I at 1.87 and 2.40 Å (131° apart). O6 has 1 V at 1.62 Å. O7, O8 and O10 have 1 I at 1.85 to 1.87 Å and 2 Ag at 2.32 to 2.55 Å. O9 has 1 I at 1.86 Å and 2 Ag at 2.39 and 2.81 Å. O11 has 2 V at 1.72 and 2.09 Å (153° apart). The shortest Ag–Ag distance is 3.70 Å and V–V 3.71 Å.", "The strongest bonds, judged by their lengths, form layers, and the shortest contact between those is I–O at 2.77 Å.", "DFT ends in this structure both from the starting structure and from a learned potential's guess.", "Formation energy: −0.648 eV per atom, from fcc Ag (space group Fm-3m), bcc V (space group Im-3m), solid I₂ (space group Cmce) and O₂ molecules.", "Magnetism: no moments. No lower state came from starting with parallel or opposed spins.", "Band gap (BLYP): 1.10 eV, indirect, from Γ to a point near k = (0.26, 0, 0). At their nearest, the two edges' k-points lie 0.23 Å⁻¹ apart. The least direct gap is 1.13 eV, at a point near k = (0.2, 0, 0). Here k is in the reciprocal axes of the conventional cell."]}, "run_times": {"this_calculation": ["The learned potential PET-OMat, first guess at the structure, which DFT may not use (136 atoms): 37 s on 4 vCPUs (AMD EPYC).", "BLYP single point, 4 runs (136 atoms): from 61 s (9 k-points, light settings) to 2.2 min (12 k-points, spin-polarised) on 16 vCPUs, summing to 6.7 min.", "BLYP relaxation, 4 runs (136 atoms): from 86 s (9 k-points, 2 steps) to 8.4 min (18 k-points, 16 steps) on 16 vCPUs (AMD EPYC), summing to 15 min.", "BLYP single point with band energies, 2 runs (136 atoms, 9 k-points): 1.8 min (bands at 16 k-points) and 2.0 min (bands at 26 k-points) on 16 vCPUs.", "Together these used 6.7 vCPU-hours."]}}